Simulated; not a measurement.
{"formula": "CuAlTe2", "space_group": "I-42d", "property": "core-level binding energy in X-ray photoemission", "of": {"line": "Cu 2p3/2"}, "method": {"name": "HSE06 without the valence electrons' spin–orbit coupling, with a core electron taken out of one atom in a supercell of 64 atoms, and the valence electrons relaxed (ΔSCF)", "program": "dft", "known_error": "In our tests without moments, this calculation in HSE06 put 15 measured lines of elements past Ti too low by 0.4 to 2.8 eV, so only differences between one element's crystals should be set against measurements."}, "notes": ["The hole leaves the supercell charged. The DFT code adds 0.20 eV for its periodic images, with the electrons' permittivity of 8.5 to 8.6 that it gives in r²SCAN.", "Counted from the valence band's top, an energy tells as much of that top as of the atom's charge, and a spectrum that is counted from the Fermi level would lie higher.", "If the valence band's top is mainly of the p states of Te, spin–orbit coupling would raise it, and the energy with it, by tenths of an eV.", "The energies are the calculation's own, with no measured line to set their scale. In the supercell, the DFT code's search for a lower state of the electrons was off. Satellites, vibrations and surfaces are left out.", "The remaining notes are on the crystal's structure and ground state.", "r²SCAN+rVV10 puts Cu's and Ag's filled d levels too high, so such a compound's gap is typically 0.6 to 1.1 eV too narrow, and can close.", "With spin–orbit coupling a gap in r²SCAN+rVV10 is usually too narrow, so it needn't be nearer the real one than the gap without."], "structure": {"cell": {"a": 6.014, "c": 11.955}, "sites": [["Cu", "4a", 0, 0, 0], ["Al", "4b", 0, 0, 0.5], ["Te", "8d", 0.2408, 0.25, 0.125]], "relaxed_in": "r²SCAN+rVV10", "starting_structure": "a calculated one from the Materials Project"}, "values": {"binding_energy_from_the_valence_band_top_eV": 930.01, "counted_from": "the valence band's top"}, "ground_state": {"method": "r²SCAN+rVV10", "program": "dft", "energy_above_hull_meV_per_atom": 0, "magnetic_order": "none"}, "notes_on_the_results": {"notes": ["The same calculation in plain r²SCAN gives 935.77 eV. Part of that difference is the core's own, and alike in all of the element's crystals."]}, "run_times": {"this_property": ["HSE06 single point (8 atoms, 72 k-points): 32 s on 16 vCPUs (AMD EPYC).", "r²SCAN DFPT permittivity and Born charges with their ground state (8 atoms, 5×5×5 k-mesh, 7×7×7 k-mesh for the density and further k-points of its own for the field's response): 38 s on 16 vCPUs (AMD EPYC).", "pydefect, image-charge correction: 2 s on 4 vCPUs (AMD EPYC).", "HSE06 ΔSCF core-level binding energy from a ground state and a spin-polarised core-hole run (64 atoms, 9 k-points): 64 min on 32 vCPUs (Intel Xeon).", "r²SCAN+rVV10 single point (8 atoms, 72 k-points): 8 s on 4 vCPUs (AMD EPYC).", "r²SCAN single point (8 atoms, 72 k-points): 8 s on 4 vCPUs (AMD EPYC).", "r²SCAN ΔSCF core-level binding energy from a ground state and a spin-polarised core-hole run (64 atoms, 9 k-points): 3.2 min on 16 vCPUs (AMD EPYC).", "Together these used 35 vCPU-hours."]}}